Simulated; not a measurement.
{"film": "amorphous In–Zn oxide (In:Zn = 1:2)", "defect": "one F in place of an O", "series": "F atoms in place of O in amorphous In–Zn oxide (In:Zn = 1:2), from site to site", "method": "Plane-wave PAW DFT in our DFT code, at the one k-point (¼, ¼, ¼) and at the film's own fixed lattice. r²SCAN found the structures, with the middle of a smooth cutoff at 330 eV in the searches and then at 540 eV. HSE06, DD-PBE0 and HISS are single points at those structures, at 510 eV. DD-PBE0 has 1/ε∞ = 0.249 of exact exchange, by the film's calculated ε∞, and HISS is a double range-separated hybrid. An even number of electrons was relaxed without spin, and then tested for a lower magnetic state in r²SCAN, but not in the hybrids. \"HSE06, relaxed\" is no single point, but has each structure converged again in HSE06. At each charge DFT relaxed starting structures about the site. Where a first round of those gave a form of the wanted sort, with an even number of electrons, a learned potential proposed more. The lowest form of that sort was taken, which needn't be the lowest in the cell. Where hops were searched, it then settled, step by step, into any lower minimum that it reaches with its charge kept, either over less than 0.2 eV or, if that minimum is no hop away, by a way no higher than its lowest hop. The film wasn't annealed about it. At +1 it's the ion F⁻ at the chosen O's site, or within 2.5 Å of it. At −1, r²SCAN searched for a form that traps two further electrons on metals, of which one lies within 4.2 Å of that site or of the ion. Where there is none, or the level (+1/−1) lies over the conduction edge, it's a shallow donor as far as this search shows, and any such trap is at most metastable. Its starts had the ion at or beside its site, so that form and level are for an ion that has had no time to diffuse away. Parting into a neutral vacancy and a distant ion is often lower, and is estimated apart, where both were calculated. That adds the vacancy's formation energy to that of the added ion that is its cell's lowest in r²SCAN, with no interaction or barrier. Charge 0 wasn't searched, since all three traps of one electron that we tested gave it to the band in a larger cell. A formation energy has the Fermi level at the same method's conduction edge, counts F from ½F₂ and O from ½O₂ at rest, and has Kumagai and Oba's correction for a charge's images. A level (q/q′) is the Fermi level at which those charges' lowest forms tie. Unless they say otherwise, levels are counted from the same method's conduction edge in the perfect cell, with its atoms at rest, so a positive one is in the band. The valence edge is that cell's highest filled level, and a level under it means that the holes would rather be in the band. Two charges' forms may lie at different places, and what is calculated from both then includes the energy of that move. The edges are from a 2×2×2 mesh through Γ. Electrons that spread over more than a quarter of the atoms are the band's, and give no value. Atoms' charges and spins, lengths and harmonic wavenumbers are r²SCAN's, the last with all but the defect's own atoms held. A free energy adds the ideal gases, those atoms' modes and an O₂'s spin states, less the chosen O's three modes for each O of the film that those atoms include or replace, and no other change in the film's vibrations or edges. To see whether the glass itself had relaxed, each of r²SCAN's forms was undone and relaxed, which can miss a gain. A form one hop away wasn't, and may include one. It's the end of a hop that was recorded, and others may end lower. In, Ga and Zn count as bonded to O, F or N within 2.65, 2.35 and 2.5 Å, and to Cl within 0.35 more. Two anions are bonded within 2.1 Å, or 2.3 with Cl. A metal's count of O leaves out an added O₂. Its bond to O is broken or made if it passes that length by 0.15 Å on both sides. Coordinates are in Å from the middle of the defect's anions, or from the O that has most of a lone hole, as are a form's distances to the chosen site and to other forms. The film's change leaves out any atom that is added or taken out, with its bonds.", "film's_making": "The film is modelled by 7 cubic, periodic and stoichiometric cells of 156 atoms, with no surface and no hydrogen of their own. A learned potential cooled each from a melt, at 10 K/ps from 1,900 to 700 K, at no pressure. 1 more of this film's cells was dropped for beginning to crystallise. r²SCAN relaxed the cells to zero pressure, though a cube keeps a shear stress of about 1 GPa, and aged them: it put a vacancy (neutral, and +2) or a proton at each O, or a hydride beside each metal atom, relaxed, undid that and relaxed again, and kept any form that was over 0.04 eV lower with no O–O or metal–metal bond. A wider search can still find lower ones. A sputtered or ALD film isn't made so, and its structure may differ.", "known_errors": "At 30 sites of ten such defects in three compositions, r²SCAN's search was repeated with up to twice the starts and other random shakes. Of their 55 forms, 51 kept their energy within 0.05 eV. The other four differed by 0.3 to 0.5 eV (20 to 35% of r²SCAN's mean gap), two each way, so a search can miss a lower form. The two that fell were among the five traps beside F or Cl, so the level (+1/−1) may well be too high, there by 0.15 eV. In cells four times as large, relaxed again in r²SCAN at the lower cutoff and with no new search, 55 formation energies moved by 0.13 eV, and 39 levels by 0.12 (root mean squares; both about 9% of that gap). Those of charged added O, of two holes and of two trapped electrons moved by up to 0.5. At the same structures, 16 r²SCAN levels differed in VASP by 0.04 eV, and 47 formation energies by 0.08 (root mean squares; 3 and 6% of that gap). From each method's conduction edge, 27 two-electron levels of added O, and of N, F or Cl in an O's place, lay on average 0.60 eV higher in r²SCAN than in the RPA with G₀W₀'s edge, and 0.42 higher in HSE06 (20 and 14% of G₀W₀'s gap). DD-PBE0's and HISS's differed from the RPA's by 2 and 4% of it (root mean squares).", "lab_check": "No energy or level of this defect in an amorphous film was compared with a measurement, so those and their trends with composition are unchecked. In crystals, the enthalpies of making ZnF₂ and GaF₃ from their metals' oxides and F₂, with O₂ given off, were compared with measured ones, at 298 K and with r²SCAN's harmonic modes. HSE06's were 2.5% off (0.05 eV for each F; a root mean square), within our bar of 0.2 eV, r²SCAN's and DD-PBE0's 3%, and HISS's 6%. In crystalline In₂O₃ and ZnO, r²SCAN's search found no form that traps further electrons. That agrees with measured films of In₂O₃ and (Mg,Zn)O, in which F is a shallow donor, though most of their F gives no carrier. HSE06's gap of amorphous InGaZnO₄ is 21% under measured ones, and DD-PBE0's and HISS's are 8 to 9% over.", "cell": {"atoms": "In24 Zn48 O84", "side_Å": 12.48, "film's_density_g/cm³": 6.17}, "site": "cell 4, site 102 (Zn5), an O that was chosen at random, apart from its cell's others", "that_O_in_the_perfect_film": {"its_metals_(and_how_many_O_each_has)": "Zn at 1.93 Å (3 O), Zn at 2.07 Å (4 O), Zn at 2.07 Å (4 O), Zn at 2.15 Å (4 O), Zn at 2.16 Å (4 O)", "Bader_charge_e": -1.29, "electron's_potential_energy_over_the_mean_at_O_eV": -0.53, "atoms_within_3.5_Å_of_it_xyz": "O 0.00 0.00 0.00; Zn 0.42 -1.87 0.21; Zn 1.96 0.42 0.52; Zn -1.93 -0.32 -0.68; Zn 0.00 1.75 -1.25; Zn -0.53 -0.04 2.09; O 1.42 -0.39 2.27; O 1.41 1.07 -2.34; O -1.33 -0.65 -2.56; O -2.74 1.18 0.20; O 0.27 3.12 0.17; O -1.26 -1.83 2.22; O 2.24 -2.47 0.10; O -1.16 1.68 2.66; In 0.68 -0.85 -3.22; O -2.60 -2.16 -0.48"}, "cell's_gap_eV": {"r²SCAN": 0.91, "HSE06": 2.02, "DD-PBE0": 2.7, "HISS": 2.91, "HSE06, relaxed": 2.09}, "calculated_static_permittivity_in_the_correction": 14.1, "charges": [{"charge": "+1", "starting_structures": "25", "it_is": "a fluoride ion", "its_anions": [{"atom": "F", "its_metals_(and_how_many_O_each_has)": "Zn at 2.05 Å (3 O), Zn at 2.09 Å (3 O), Zn at 2.16 Å (3 O), Zn at 2.34 Å (4 O)", "Bader_charge_e": -0.81}], "from_the_chosen_site_Å": 0.48, "film's_change": {"furthest_move": "O by 1.44 Å", "move_over_0.5_Å": "1 O, 4 Zn and 1 In", "bonds_broken": "2 In–O and 5 Zn–O", "bonds_made": "2 In–O and 6 Zn–O"}, "atoms_within_3.5_Å_xyz": "F 0.00 0.00 0.00; Zn -1.76 -0.81 -0.66; Zn 0.16 1.46 -1.49; Zn -0.33 -0.39 2.10; Zn 2.32 -0.21 0.18; O -2.52 0.78 0.08; O 1.56 -0.81 2.01; O 1.76 -1.91 -0.78; O 0.45 2.73 -0.05; Zn 1.02 -2.49 0.90; O -0.94 -1.13 -2.44; O 1.75 0.76 -2.26; O -0.94 1.32 2.57; In -1.40 2.55 0.93; O -0.97 -2.23 2.09; In 1.11 -1.30 -2.98; O -1.33 1.73 -2.71", "its_own_atoms'_wavenumbers_cm⁻¹": [336, 289, 243], "formation_energy_eV": {"r²SCAN": -1.48, "HSE06": -1.31, "DD-PBE0": -1.01, "HISS": -1.08, "HSE06, relaxed": -1.26}, "of_which_the_images'_correction_in_r²SCAN_eV": 0.05, "to_add_for_a_free_energy_eV": {"against": "1 bar of F₂ and 0.2 bar of O₂"}}, {"charge": "−1", "starting_structures": "30, of which 30 shared their charge with a band, or had no bond to hold it", "no_form": "r²SCAN found none here, and the hybrids weren't tried."}], "levels_from_the_conduction_edge_eV": "None was found: in r²SCAN no form kept further electrons at the defect, so there it's probably a shallow donor.", "formation_energy_of_this_site's_bare_vacancy,_before_any_settling_elsewhere,_by_charge_eV": {"0": {"r²SCAN": 3.45, "DD-PBE0": 3.31, "HISS": 3.73, "HSE06, relaxed": 3.3}}, "energy_of_filling_it_from_½F₂,_with_electrons_at_the_conduction_edge_eV": {"from charge 0 to +1": {"r²SCAN": -4.93, "HSE06": -4.6, "DD-PBE0": -4.32, "HISS": -4.82, "HSE06, relaxed": -4.56}}, "if_it_parts_into_that_vacancy_and_a_distant_ion": {"added_ions_compared_in_this_cell": 2, "formation_energy_of_the_lowest_at_−1_eV": {"r²SCAN": -3.07, "HSE06": -2.92, "DD-PBE0": -3.24, "HISS": -3.45, "HSE06, relaxed": -2.94}, "its_sum_with_the_neutral_vacancy's_eV": {"r²SCAN": 0.38, "HSE06": 0.37, "DD-PBE0": 0.07, "HISS": 0.29, "HSE06, relaxed": 0.36}, "level_(+1/−1)_with_that_sum,_from_the_conduction_edge_eV": {"r²SCAN": 0.93, "HSE06": 0.84, "DD-PBE0": 0.54, "HISS": 0.69, "HSE06, relaxed": 0.81}, "note": "The bare vacancy is shallow in r²SCAN, so the band may take its electrons."}, "notes": ["At charge +1, this is the form into which it settled while its hops were searched, 0.10 eV under the first search's lowest in r²SCAN. "], "note_on_the_runs": "A run of rough relaxations has up to four, with the time of all and the steps of the longest.", "run_times": ["rough r²SCAN relaxations of a search, in our DFT code, 30 runs (156 atoms): 72 to 1,773 s each on 4 vCPUs (AMD EPYC, AMD EPYC 9755, Intel Xeon).", "relaxations with a learned potential, and not DFT (156 atoms): 7 s on one shared H100.", "r²SCAN relaxation and single point, in our DFT code, 3 runs (156 atoms): 194 to 337 s each on 8 vCPUs (AMD EPYC, AMD EPYC 9755, Intel Xeon).", "single points in HSE06, DD-PBE0, HISS, with the search for lower states, in our DFT code, 2 runs (156 atoms): 38 to 43 s each on one H100.", "HSE06 relaxation and single point, in our DFT code, 2 runs (156 atoms): 22 to 36 s each on one H100.", "r²SCAN force constants by finite differences, in our DFT code, 3 runs (156 atoms): 144 to 368 s each on 8 vCPUs (AMD EPYC, Intel Xeon).", "the molecule F₂ in each method, with its modes, in our DFT code (2 atoms): 186 s on 8 vCPUs (AMD EPYC).", "the molecule O₂ in each method, in our DFT code (2 atoms): 65 s on one H200.", "rough r²SCAN relaxations of a search, in our DFT code (156 atoms): 7 s on one H200.", "r²SCAN relaxation and single point, in our DFT code (156 atoms): 18 s on one H200.", "single points in HSE06, DD-PBE0, HISS, with the search for lower states, in our DFT code (156 atoms): 35 s on one H200.", "HSE06 relaxation and single point, in our DFT code (156 atoms): 27 s on one H200.", "single points in r²SCAN, HSE06, DD-PBE0, HISS, with the search for lower states, in our DFT code (156 atoms): 111 s on one H200.", "single points in HSE06, with the search for lower states, in our DFT code (156 atoms): 34 s on one H200."]}